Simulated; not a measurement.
{"formula": "TaNi7As2", "space_group": "I4/mmm", "property": "Bader charges", "method": {"name": "r²SCAN, with Bader's analysis of the density", "program": "our DFT code", "known_error": "In our tests on over 100 crystals, our DFT code's and VASP's mean charges of an element differed by 0.01 e in the median, and by about 0.3 e at most, in perchlorates, where our DFT code's match a calculation with all the electrons."}, "notes": ["Sites are numbered by element in the order of the structure's list, and are given only where an element's atoms differ by 0.05 e or more.", "A Bader charge is not an oxidation state: in a salt it's usually smaller, and in an alloy it also counts how the atoms share the space.", "Our own script averages the atoms' charges, and gives any maximum of the density on a bond between two like atoms of a non-metal or metalloid to those atoms.", "Electrons between the atoms, as in an electride, count as an atom's unless the density has a maximum there.", "The values leave out spin–orbit coupling."], "caution": "The crystal's structure or ground state is in some doubt; see the notes after the results.", "values": {"mean_charges_e": {"Ta": 1.36, "Ni": -0.11, "As": -0.3}, "charges_of_unlike_sites_e": {"Ni1": -0.39, "Ni2": 0.15, "Ni3": -0.17}, "mean_basin_volumes_Å3": {"Ta": 12.6, "Ni": 12.0, "As": 15.8}}, "structure": {"cell": {"a": 3.669, "c": 19.024}, "sites": [["Ta", "2a", 0, 0, 0], ["Ni", "2b", 0, 0, 0.5], ["Ni", "4d", 0, 0.5, 0.25], ["Ni", "8g", 0, 0.5, 0.094], ["As", "4e", 0, 0, 0.3263]], "relaxed_in": "r²SCAN", "starting_structure": "a calculated one from the Alexandria database"}, "ground_state": {"method": "r²SCAN", "program": "our DFT code", "energy_above_hull_meV_per_atom": 50, "magnetic_order": "ferromagnetic", "kind_of_order_is_decided_in_this_method": false}, "notes_on_the_results": {"notes": ["The remaining notes are on the crystal's structure and ground state.", "The magnetic order is undecided, since the lowest states are too close to rank with confidence. DFT often gives a metal weak moments that the real one lacks, so this one's may not be real."]}, "run_times": {"this_property": ["Our DFT code, r²SCAN single point with Bader charges (10 atoms, 784 k-points, spin-polarised): 33 s on 16 vCPUs (Intel Xeon)."]}}